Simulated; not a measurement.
{"formula": "KAg2RuBr8", "space_group": "P-1", "property": "orbital make-up of the electronic states", "method": {"name": "r²SCAN+rVV10, with Löwdin's projections of the states", "program": "our DFT code", "known_error": "In our tests on 61 crystals, our DFT code and VASP agreed within 0.05 eV on a centre and 1 point on a share nine times in ten, but another choice of orbitals often changes a share by 10 to 60% of itself, and typically moves a centre by 0.1 eV, or by 0.3 for an early metal's d and 0.7 for a metal's p."}, "notes": ["Our DFT code projects the states on free atoms' orbitals, made orthogonal by Löwdin's method, and our own script averages over energy, so counts and shares are approximate.", "A shell's centre is the mean energy of the middle 80% of its filled states, over all its element's atoms, and its marks are the means around their 10% and 90% points. Its count includes its share of the bonds, so a formally empty shell has one too.", "Energies are from the Fermi level, and states are counted down to −12 eV, or −17 for K 3p and Br 4p. A shell may have gaps between its marks, so its centre is a mean and needn't be a level. Weight in a distant band can pull a mark far out, and the centre too.", "Densities of states are of both spins, and are converged to about 5%, except beside narrow peaks and in dips. Those at the Fermi level are averaged over about 0.1 eV, so beside a steep edge they take in its tail.", "The empty d shell of K isn't projected on, though those of Ca, Sr and Ba are. So the other atoms' figures take in part of that weight, and can read up to about a fifth higher than they would beside one of those three.", "The rest of the states lies in shells that aren't named, such as most elements' outer s, or in no orbital, as between the atoms. Most metals' empty p shells aren't projected on, so their neighbours' counts and shares take in part of that weight.", "These states are calculated without spin–orbit coupling, which would split Br 4p.", "The remaining notes are on the crystal's structure and ground state.", "Without a U, r²SCAN+rVV10 can turn an insulating oxide or halide with moments into a metal.", "r²SCAN+rVV10 can give a metal moments that are too large, or that the real one lacks, and can choose the wrong order."], "caution": "The crystal's structure or ground state is in some doubt; see the notes after the results.", "values": {"filled_shells": {"K 3p": {"electrons_per_atom": 6.0, "centre_eV": -12.55, "lower_mark_eV": -12.6, "upper_mark_eV": -12.5}, "Ag 4d": {"electrons_per_atom": 9.8, "centre_eV": -2.98, "lower_mark_eV": -4.1, "upper_mark_eV": -1.2}, "Ru 4d": {"electrons_per_atom": 6.6, "centre_eV": -2.94, "lower_mark_eV": -4.7, "upper_mark_eV": -0.5}, "Br 4p": {"electrons_per_atom": 5.3, "centre_eV": -2.45, "lower_mark_eV": -4.6, "upper_mark_eV": -0.7}}, "states_at_the_fermi_level_per_eV_per_atom": 0.48, "mean_states_per_eV_per_atom_in_ranges_from_the_fermi_level": {"−1.5 to 0 eV": 1.0, "−0.3 to 0 eV": 0.76, "0 to 0.3 eV": 0.31, "0 to 1.5 eV": 0.17}, "shares_at_the_fermi_level_percent": {"Br 4p": 66, "Ag 4d": 22, "Ru 4d": 11, "the rest": 2}, "states_at_the_fermi_level_per_eV_per_atom_of_its_element": {"Ag 4d": 0.63, "Ru 4d": 0.61, "Br 4p": 0.47}}, "structure": {"cell": {"a": 6.251, "b": 6.653, "c": 8.679, "alpha": 90.62, "beta": 94.18, "gamma": 110.88}, "sites": [["K", "1a", 0, 0, 0], ["Ag", "2i", -0.0015, 0.5261, 0.2367], ["Ru", "1b", 0, 0, 0.5], ["Br", "2i", 0.2384, 0.2492, 0.3173], ["Br", "2i", 0.2346, 0.7676, 0.4825], ["Br", "2i", 0.2682, 0.2249, 0.7146], ["Br", "2i", 0.2938, 0.6939, -0.0129]], "relaxed_in": "r²SCAN+rVV10", "starting_structure": "a calculated one from the Alexandria database"}, "ground_state": {"method": "r²SCAN+rVV10", "program": "our DFT code", "energy_above_hull_meV_per_atom": 41, "magnetic_order": "antiferromagnetic"}, "notes_on_the_results": {"notes": ["Within 1.5 eV of the Fermi level the density of states, per eV and atom and averaged over about 0.1 eV, is highest (1.41) at −1.30 eV. Within 1.5 eV of the Fermi level it is lowest (0.000) at +1.15 eV.", "The remaining notes are on the crystal's structure and ground state.", "The ground state leaves out spin–orbit coupling, which is strong on Ru, and can change or remove the moments, and with them the order and any gap."]}, "run_times": {"this_property": ["Our DFT code, r²SCAN+rVV10 single point with density of states (24 atoms, 96 k-points, 539-point k-mesh for the density of states, spin-polarised): 9.8 min on 16 vCPUs (Intel Xeon)."]}}